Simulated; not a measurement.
{"formula": "La3Zn9Ga2", "space_group": "Immm", "property": "optical response and colour of a metal", "method": {"name": "r²SCAN", "program": "dft", "known_error": "In our tests on 21 metals, its reflectance near 633 nm missed the measured one by 4 percentage points in the median, but by 19 to 28 in copper, TiN and AuAl₂, and in an earlier test by 38 in VN."}, "notes": ["The spectrum is that of independent particles, without local fields or spin–orbit coupling. The free electrons' damping isn't calculated, but taken as 0.1 eV. The transitions between bands are smeared by 0.1 eV, and their lifetimes, which would smooth peaks and dips, are left out.", "A reflectance is a flat surface's at normal incidence, and the colour is that of its mirror reflection in daylight. They and ε are means over polarisations. The film is free-standing and has that mean ε, and the sunlight is AM1.5G. The sphere is far smaller than the wavelength, and a value for a range is a mean over photon energy.", "r²SCAN misplaces the f levels of La, so the transitions from or to them are unreliable.", "The lowest plasmon is taken as the first energy at which ε₁ rises through zero with an ε₂ under 2, or under 5 if that zero is sharp. The strongest peak of energy loss can lie far higher. Over 8 eV ε₁ often grazes zero, so the plasmon can be many eV wide, and another zero could have counted. Its energy hasn't been tested against measurement."], "structure": {"cell": {"a": 4.462, "b": 9.352, "c": 13.154}, "sites": [["La", "2a", 0, 0, 0], ["La", "4i", 0, 0, 0.3052], ["Zn", "2d", 0.5, 0, 0.5], ["Zn", "8l", 0, 0.2768, 0.1428], ["Zn", "8l", 0, 0.3643, 0.3403], ["Ga", "4h", 0, 0.2105, 0.5]], "relaxed_in": "r²SCAN", "starting_structure": "a calculated one from the Alexandria database"}, "values": {"unscreened_plasma_energy_of_free_electrons_eV": 3.43, "least_unscreened_plasma_energy_over_polarisations_eV": 2.81, "polarisation_of_plasmon_and_onset": "along a", "lowest_plasmon_eV": 12.82, "interband_onset_eV": null, "reflectance_percent": {"450 nm": 64, "550 nm": 63, "633 nm": 63, "650 nm": 63}, "permittivity_at_633_nm": {"ε1": -7.0, "ε2": 24}, "interband_ε2": {"0.5 eV": 84, "0.75 eV": 66, "1 eV": 44, "1.25 eV": 38, "1.5 eV": 31, "2 eV": 24, "3 eV": 9.5, "5 eV": 7.1}, "plasmonic_quality_−ε1/ε2_at_633_nm": 0.29, "colour_CIELAB": {"L*": 84, "a*": 0, "b*": 0, "C*": 0}, "sunlight_absorbed_by_an_opaque_piece_percent": 34, "daylight_through_a_10_nm_film_percent": 19, "width_of_hyperbolic_range_eV": 0.0, "absorption_of_a_small_sphere_in_water_um2_per_um3": {"400 to 700 nm": 16, "700 to 1350 nm": 4.2}, "mean_interband_ε2_from_800_to_2500_nm": 50}, "ground_state": {"method": "r²SCAN", "program": "dft", "energy_above_hull_meV_per_atom": 87, "magnetic_order": "none"}, "notes_on_the_results": {"notes": ["The free electrons' plasma energy is 3.43 eV (3.8 along a, 3.6 along b and 2.8 along c). The plasmon is given for light polarised along a, where the crystal conducts best. That polarisation's ε₁ first rises through zero at 1.68 eV, but with an ε₂ of 25 that is too damped to count as a plasmon. The lowest zero that is sharp, or has little loss, is the plasmon at 12.82 eV.", "For light polarised along a, the ε₂ of the transitions between bands is already over 1 at 0.3 eV, the lowest energy that is looked at, so no onset is given. A clear window, in which it stays under 1 just above the plasmon, is looked for only where the plasmon lies under 5 eV.", "At 633 nm, depending on the polarisation, it reflects 60% along a, 65% along b and 64% along c, a contrast of 5 points.", "The absorption of a small sphere of it in water has no strong, clear peak between 0.5 and 5 eV, but rises to 75 μm² per μm³ by 5 eV. The sphere's plasmon needs ε₁ near −3.5 and a small ε₂.", "From 1.69 eV to 1.84 eV, ε₁ is negative for one polarisation and positive for another. But to count as hyperbolic it has to be larger in size than ε₂ in both, and no such range is 0.05 eV wide. Within that stretch it comes nearest at 1.76 eV, where ε is 0.62 + 26i along a, −12 + 23i along b and −8.8 + 28i along c."]}, "run_times": {"this_property": ["r²SCAN single point with independent-particle optics (14 atoms, 288 k-points, 144-point k-mesh for the optics, 201 bands, k·p interpolation between the k-points): 49 s on 16 vCPUs (AMD EPYC)."]}}